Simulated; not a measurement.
{"formula": "NaPuTeSe", "space_group": "R3m", "property": "refractive index and optical absorption", "method": {"name": "r²SCAN+rVV10 by independent particles, moved to HSE06's gap, without excitons, local fields, phonons or spin–orbit coupling", "program": "dft", "known_error": "We have no test on magnets, and in our tests on 54 other crystals with direct gaps over 1.2 eV, it missed the refractive index measured below the gap by 3% on average."}, "notes": ["Spin–orbit coupling, which is left out, splits a partly filled f shell, and may change the gap and this spectrum markedly.", "The onsets share the error of HSE06's gap. We have no test on such magnets, and in our tests on four magnetic dioxides of actinides HSE06 missed the measured gap by 0.3 eV on average.", "The remaining notes are on the crystal's structure and ground state.", "A partly filled 5f shell has several states in r²SCAN, and a calculation can end in one that is up to 0.1 eV per atom above the lowest, with another gap and another ranking of the magnetic orders.", "r²SCAN puts the filled 5f levels of plutonium too high and the empty ones too low, so the real gap may be much wider than r²SCAN's.", "The ground state's two gaps alone don't show whether spin–orbit coupling has inverted the bands.", "With spin–orbit coupling a gap in r²SCAN+rVV10 is usually too narrow, unless the bands are inverted, so it needn't be nearer the real one than the gap without.", "r²SCAN+rVV10 can choose the wrong magnetic order, or give one to a crystal that really has none."], "caution": "Some of these results are doubtful; see the notes after them.", "values": {"refractive_index_at_long_wavelengths": 2.57, "electronic_permittivity": 6.63, "refractive_index_at_589_nm": 3.2, "refractive_index_at_589_nm_by_polarisation": {"across c": 3.47, "along c": 2.59}, "birefringence_at_long_wavelengths": 0.347, "birefringence_at_589_nm": 1.041, "abbe_number": null, "onset_of_direct_absorption_at_1_per_μm_eV": 1.91, "onset_above_band_gap_eV": 0.31, "onset_of_direct_absorption_at_10_per_μm_eV": 2.07, "direct_absorption_at_589_nm_per_μm": 12, "efficiency_of_an_ideal_solar_cell_0.5_μm_thick_by_direct_absorption_percent": 22.7}, "structure": {"cell": {"a": 4.365, "c": 21.287}, "sites": [["Na", "3a", 0, 0, 0], ["Pu", "3a", 0, 0, 0.4884], ["Te", "3a", 0, 0, 0.2419], ["Se", "3a", 0, 0, 0.7503]], "relaxed_in": "r²SCAN+rVV10", "starting_structure": "a calculated one from the Alexandria database"}, "ground_state": {"method": "r²SCAN+rVV10", "program": "dft", "energy_above_hull_meV_per_atom": 7, "magnetic_order": "ferromagnetic", "kind_of_order_is_decided_in_this_method": false}, "notes_on_the_results": {"notes": ["Every transition is moved up by 1.16 eV, which makes the least direct gap 1.60 eV, as in HSE06. That is also its band gap. The calculated cell, of 16 atoms, is nearly 4 copies of a smaller one, whose bands it folds together, so the least direct gap here may be an indirect gap of that smaller cell.", "The transition across r²SCAN+rVV10's least direct gap is forbidden or nearly so: its Kane energy 2|p|²/m is under 0.01 eV. The first transition at that point whose mean Kane energy is 1 eV or more lies 1.08 eV higher.", "Direct absorption that is under 1 per μm, but can still matter in a thick piece, begins at the least direct gap of 1.60 eV.", "Some polarisation reaches 1 per μm at 1.71 eV, and at 1.98 eV all of them do, a spread of 0.26 eV. By axis, it is first reached at 1.91 eV across c and 1.86 eV along c. In between, the strongest absorption falls back to 0.66 per μm, at 1.81 eV.", "Up to 9 eV, the mean ε₂, smoothed by 0.1 eV, has 5 peaks, of which the lowest in energy and the most prominent are 3.8 at 2.3 eV, 4.6 at 3.6 eV, 6.3 at 4.9 eV and 8.8 at 7.8 eV.", "Light of 589 nm lies above the direct gap, so the index there is the real part of a complex one, which we haven't tested and which can change fast with the wavelength. The mean index doesn't rise from 656 nm to 486, where it is 3.03 and 2.67, so it has no Abbe number.", "Sunlight (AM1.5G) offers 25.4 mA/cm² above the band gap of 1.60 eV, of which a film 500 nm thick on a mirror, with no reflection at its front, absorbs 19.0. With only the radiative loss of a perfect absorber with that gap, a film's efficiency would be 22.7%. That is as uncertain as the absorption near the edge.", "The shift exceeds the gap that it corrects, so the strength of the absorption near the edge is uncertain. Where that absorption is strong, the index is uncertain too, even at long wavelengths. In a magnet one shift for all transitions is crude, and those within an ion's own shell, which colour many such crystals, are missing. Its magnetic order, with its orbitals, has less symmetry than the given structure, and so adds to any difference between polarisations. Domains, or warmth, would average that part out. With Pu, spin–orbit coupling could lower the edge by anything from almost nothing to about 1.2 eV, and no value from this spectrum is corrected for that. If p, d or f levels of Pu and Te form a band edge, spin–orbit coupling mixes them, which can brighten a weak or forbidden transition, though not one that parity forbids, and can shrink the spread between polarisations. r²SCAN+rVV10 misplaces the f levels of Pu, so the transitions from or to them are unreliable.", "The order of its spins splits polarisations that the given structure makes alike, so the spread of the onsets is unsure, and the birefringence may owe something to that order.", "The remaining notes are on the crystal's structure and ground state.", "The ground state's moments on plutonium are the spins alone, without the orbital moments that spin–orbit coupling brings. The real moments on plutonium, and their order, may be quite different, or they may vanish.", "The gap depends on the magnetic order: on the k-points of the final runs in r²SCAN+rVV10, an order with opposed spins at +14.0 meV per Pu has a gap about 0.3 eV wider than the given order's.", "A distortion to a lower symmetry strains the crystal by up to 0.2% and shifts atoms by up to 0.01 Å, which is averaged out in the structure that is given."]}, "run_times": {"this_property": ["HSE06 single point with band energies (16 atoms, 3×3×3 k-mesh, bands at 5 k-points, spin-polarised): 54 min on 16 vCPUs (Intel Xeon).", "HSE06 single point with band energies (16 atoms, 3×3×3 k-mesh, bands at 5 k-points, spin-polarised): 36 min on 32 vCPUs (Intel Xeon).", "PBEsol+U single point, 2 runs (16 atoms, 6 k-points, spin-polarised): 41 s to 10 min each on 4 vCPUs (Intel Xeon).", "PBEsol+U search for the lowest filling of the orbitals (16 atoms, 6 k-points, spin-polarised, light settings): 15 min on 4 vCPUs (Intel Xeon).", "r²SCAN+rVV10 single point with independent-particle optics, with its SCF unconverged, 2 runs (16 atoms, 128 k-points, spin-polarised): 18 min (131 empty bands) and 23 min (1 k-point for the optics, 69 empty bands) on 16 vCPUs (Intel Xeon).", "r²SCAN+rVV10 single point with independent-particle optics, 2 runs (16 atoms, 128 k-points, spin-polarised): 16 min (1 k-point for the optics, 69 empty bands) and 51 min (131 empty bands, k·p interpolation between the k-points) on 32 vCPUs (Intel Xeon).", "Together these used 81 vCPU-hours."]}}